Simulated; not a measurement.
{"formula": "K2NaO(NO2)", "space_group": "I4cm", "property": "band gap", "method": {"name": "HSE06, without phonons or spin–orbit coupling, but for the values that name the coupling", "program": "dft", "known_error": "In our tests on 150 semiconductors to which it gave 1 to 4 eV, HSE06 missed the measured gap by 0.3 eV on average, and was up to about 1 eV too narrow in ionic ones."}, "notes": ["Coordinates of k are in the reciprocal axes of the conventional cell."], "values": {"band_gap_eV": 1.85, "gap_type": "indirect", "valence_top_at": "zone-boundary point k = (0, 0, 1)", "conduction_bottom_at": "zone-boundary point k = (0.5, 0.5, 0)", "least_direct_gap_eV": 1.89, "least_direct_gap_at": "zone-boundary point k = (0.5, 0.5, 0)", "band_gap_with_spin_orbit_eV": 1.84}, "structure": {"cell": {"a": 7.344, "c": 9.006}, "sites": [["K", "8c", 0.1991, 0.6991, 0], ["Na", "4a", 0, 0, 0.2388], ["N", "4b", 0.5, 0, 0.2792], ["O", "4a", 0, 0, 0.4875], ["O", "8c", 0.1027, 0.6027, 0.704]], "relaxed_in": "r²SCAN", "starting_structure": "a calculated one, made by putting other elements into a structure from the Materials Project or the Crystallography Open Database and relaxing it with the learned potential PET-OMat"}, "ground_state": {"method": "r²SCAN", "program": "dft", "energy_above_hull_meV_per_atom": 55, "band_gap_eV": 0.73, "magnetic_order": "none"}, "notes_on_the_results": {"notes": ["The gap with spin–orbit coupling is HSE06's, less the 0.01 eV that the coupling takes from the gap in r²SCAN on this structure."]}, "run_times": {"this_property": ["HSE06 single point with band energies (14 atoms, 75 k-points, bands at 4 k-points): 39 s on 16 vCPUs (Intel Xeon).", "r²SCAN+SOC single point with band energies (14 atoms, 75 k-points, with a search for the band edges over many further k-points): 43 s on 16 vCPUs (Intel Xeon).", "Together these used 22 vCPU-minutes.", "Of these, the runs added for a study of the band edges with spin–orbit coupling (methods run: r²SCAN+SOC) used 11 vCPU-minutes.", "A calculation may also rest on runs that weren't added for it."]}}